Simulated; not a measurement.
{"material": "amorphous C₆₄Si₁₉B₁₇ at 2.982 g/cm³", "nominal_atomic_percent": {"B": 17.0, "C": 64.0, "Si": 19.0}, "how_its_cells_were_made": "Learned potentials (NEPs) cooled 6 melts of about 100 atoms (starting temperature 4100 to 4600 K) at 9 to 38 K/ps, at the stated density. Of several coolings of each, the amorphous one of lowest energy was annealed by the learned potential PET-MAD. The amorphous ones were 4 from NEP89 and 2 from the NEP fitted to PBEsol. VASP, in r²SCAN+rVV10 without spin, then relaxed each glass's atoms at 0 K. Springs hindered gas molecules from forming while it was hot. The density is an input. So fast a quench leaves far more dangling bonds than a real film has, and the composition may really crystallise or unmix.", "cell": "Number 1 of 6. One cell's values scatter about the glass's.", "atoms_in_the_cell": {"B": 16, "C": 63, "Si": 19}, "structure": {"method": "A learned potential's quench, last relaxed in r²SCAN+rVV10 by our DFT code.", "cubic_cell_side_angstrom": 9.34, "positions_angstrom": {"B": [[0.83, 6.01, 7.05], [0.01, 4.26, 8.51], [1.65, 1.71, 3.04], [2.27, 8.04, 1.2], [4.37, 7.6, 6.07], [3.87, 0.74, 9.27], [5.3, 5.72, 8.23], [4.22, 6.36, 3.68], [1.73, 6.03, 4.78], [1.73, 2.43, 0.61], [5.79, 8.96, 3.87], [6.54, 5.24, 2.56], [6.45, 7.08, 9.06], [4.52, 3.05, 8.45], [8.72, 1.8, 9.26], [8.8, 0.13, 1.82]], "C": [[8.96, 0.34, 0.24], [2.4, 0.79, 5.43], [5.42, 4.22, 8.9], [4.9, 7.13, 9.07], [6.87, 2.6, 7.44], [6.39, 4.08, 3.85], [8.89, 6.98, 0.99], [0.78, 0.44, 2.78], [8.84, 4.94, 3.86], [5.98, 1.48, 7.58], [2.22, 2.67, 2.03], [2.22, 8.15, 3.79], [2.74, 6.89, 3.89], [4.72, 0.6, 4.45], [7.24, 2.59, 0.34], [2.04, 1.99, 4.55], [1.54, 9.07, 7.32], [3.2, 3.65, 6.27], [7.74, 1.53, 5.37], [5.05, 4.2, 4.36], [7.73, 2.66, 6.38], [3.81, 4.85, 6.24], [2.42, 1.39, 9.1], [5.1, 6.03, 2.41], [5.13, 1.62, 8.87], [1.89, 6.83, 6.31], [6.01, 0.4, 6.72], [1.05, 5.47, 8.43], [4.74, 8.99, 6.57], [2.41, 1.86, 7.76], [3.21, 6.99, 6.96], [0.04, 6.2, 4.64], [7.66, 6.48, 6.67], [6.84, 3.59, 8.63], [4.53, 5.27, 5.09], [7.03, 5.93, 7.89], [0.3, 0.09, 4.21], [1.16, 8.18, 6.21], [7.77, 4.76, 8.59], [2.8, 3.27, 4.86], [0.37, 2.95, 0.07], [1.84, 4.44, 4.39], [1.98, 0.94, 6.82], [4.8, 1.9, 3.86], [9.05, 1.36, 4.75], [6.19, 1.71, 0.61], [1.97, 8.81, 2.55], [8.93, 5.83, 6.13], [7.23, 0.15, 5.87], [3.87, 5.69, 7.41], [4.14, 3.15, 4.2], [3.87, 0.31, 5.48], [2.94, 5.09, 1.04], [7.02, 8.51, 4.65], [5.51, 8.77, 2.38], [0.59, 2.4, 4.61], [8.31, 7.83, 2.09], [9.24, 4.61, 2.42], [4.99, 6.64, 5.06], [1.53, 8.93, 4.93], [3.12, 3.06, 7.58], [7.33, 5.21, 3.98], [0.44, 3.85, 4.69]], "Si": [[1.36, 9.22, 9.15], [6.67, 2.23, 3.82], [8.65, 7.87, 3.88], [8.52, 8.25, 6.76], [4.05, 2.46, 2.23], [2.71, 4.75, 8.56], [3.84, 6.73, 1.16], [4.85, 4.41, 1.37], [3.91, 8.38, 8.13], [8.62, 3.06, 1.63], [6.83, 0.78, 2.05], [8.15, 8.17, 8.98], [1.25, 6.49, 0.63], [6.75, 6.67, 5.08], [3.85, 9.26, 1.72], [1.81, 4.39, 2.46], [6.44, 7.35, 1.7], [7.92, 5.42, 1.07], [9.05, 3.95, 6.45]]}}, "density": {"method": "It's an input.", "g_per_cm3": 2.98}, "pressure": {"method": "The static pressure at that density, in r²SCAN+rVV10 by our DFT code.", "known_error": "It was within 1.5 GPa of VASP's in 19 films. It depends on the quench, and isn't a prediction of a deposited film's stress.", "caution": "Some of these results are doubtful; see the notes after them.", "gpa": 11.6, "notes_on_the_results": {"caution": ["At this density the quenched network is strongly compressed, so the values below aren't those of a film that is free of stress."]}}, "thermal_conductivity": {"method": "Calculated by the harmonic theory of Allen and Feldman, in r²SCAN+rVV10 without spin, by our plane-wave PAW DFT code. That relaxed the cell's atoms again at its volume, to 0.003 eV/Å, and found its force constants by perturbation theory, at 500 eV and the k-point (¼, ¼, ¼). They were interpolated to 4×4×4 wavevectors. The long-ranged forces of the Born charges are left out in this cell, where the filled and empty levels at that k-point, which may be a defect's, lie within 0.5 eV, and the levels there are smeared by 0.05 eV. A mode's diffusivity sums its couplings to the others by the heat flux, and we gave that sum's delta function a Gaussian's standard deviation of 2.3 meV, which is four spacings of the lower half of the modes. The modes have Bose–Einstein statistics, and the structure is frozen at every temperature. Anharmonicity, the long free paths of sound waves, any electrons' heat and a film's interfaces are left out.", "known_error": "It failed its check, and can read far too low. For 17 films of silicon nitride, silicon and carbon at room temperature, it gave a median 0.7 of the measured value, and 0.4 to 1.0 for eight in ten. It told them apart no better than one constant does. Hydrogenated silicon came out at a third of the measured value, and a bulk diamond-like carbon at under a tenth. Three carbon films read 0.8 to 1.5 at room temperature, and 0.4 to 0.9 at 100 K.", "cautions": ["Some of these results are doubtful; see the notes after them."], "at_300_k_w_per_m_k": 1.42, "along_x_y_and_z_at_300_k_w_per_m_k": [1.38, 1.59, 1.28], "by_temperature_w_per_m_k": {"100 K": 0.443, "150 K": 0.758, "200 K": 1.03, "250 K": 1.25, "300 K": 1.42, "400 K": 1.65, "500 K": 1.79, "600 K": 1.88}, "notes_on_the_results": {"cautions": ["In this cell, halving or doubling the Gaussian changes the value at 100 K by 24%."]}}, "run_times": ["r²SCAN+rVV10 relaxation, perturbation theory and Allen–Feldman sums in our DFT code (98 atoms): 309 s on 16 vCPUs (AMD EPYC)."]}